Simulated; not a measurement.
{"material": "amorphous Al₀.₆P₀.₄O₁.₉ on GaN", "family": "amorphous insulators on GaN and silicon carbide", "design": {"channel": "GaN", "host": "Al", "guest": "P", "share": 0.4, "nitrogen": 0}, "what": "one periodic stack of amorphous Al₀.₆P₀.₄O₁.₉ and GaN(0001), with two interfaces", "formula": "Al25Ga120H18N120O89P17", "method": "Quenched from the melt with the learned potential PET-MAD, and partly relaxed in r²SCAN with the channel's inner planes held. The barriers use this stack's line-up, HSE06 edges for the channel, and dielectric-dependent PBE0 edges for the vibrating glass. The channel is two mirrored halves, whose backs are capped with hydrogen and face each other across a gap.", "check_against_measurements": {"summary": "Barriers for holes were compared with 18 photoemission values from three groups, mostly of simple oxides on GaN. A change of insulator within one group's values was 0.63 eV off, against 1.03 eV for predicting no change, but among the metal oxides alone it was hardly better than predicting no change. Barriers for electrons failed the same check (1.6 eV off, no better than no change), and oxynitrides, the interface's own dipole and the other properties are unchecked.", "properties": {"barrier for holes": {"bar": "missed, with an error in a change of 0.63 eV, where 0.5 was allowed and predicting no change gives 1.03", "least_change_taken_as_resolved": "0.65 eV"}}, "failed": {"barrier for electrons": "an error in a change of 1.63 eV, against a bar of 0.50 and 1.60 for predicting no change"}}, "known_limit": "Against 12 measured cases on GaN and SiC, ten of this method's conduction edges were within about 0.8 eV, as often high as low. MgO's was about 3 eV too low, and that of an oxide of Al and Ti 1.5 eV too high. So a change in the barrier for electrons between insulators was no better than predicting none.", "caveats": ["By our own rule, a cell is partly crystallised if its cations' strongest Bragg peak is over half a perfect crystal's. Glassy ones have 0.15 to 0.4 of it, and some lie between.", "The hybrid's gaps of these glasses can miss those of real films by about 2 eV either way. Silica's is 9.9 eV against a measured 8.9 (Afanas'ev and Stesmans, 2000), and MgO's barriers on GaN are 2.3 eV for holes and 0.1 for electrons, against a measured 1.2 and 2.8 (Supardan and colleagues, 2019)."], "against_photoemission": "This very pair wasn't compared. In the check's Al₂O₃ on GaN, the insulator's conduction edge over the channel's valence edge is 0.13 eV above the median of 3 series of measurements (whose values span 0.8 eV), and the barrier for holes is within 0.1 eV of the median of 2 series of measurements (whose values span 0.8 eV). In the check's Al₀.₆₄Ti₀.₃₆O₁.₆₈ on GaN, the insulator's conduction edge over the channel's valence edge is 1.55 eV above one group's measured value, and the barrier for holes is 0.66 eV above one group's measured value. This design may miss by another amount.", "quench_ps": 13.8, "partly_crystallised": false, "strongest_bragg_peak_of_the_cations": 0.232, "barriers_ev": {"electrons": 4.649, "holes": 0.821}, "r2scan_gap_at_one_k_point_ev": 0.603, "largest_force_left_ev_angstrom": 0.095, "structure_from_learned_potential": {"lattice_angstrom": [[9.567, 5.524, 0.0], [-9.567, 5.524, 0.0], [0.0, 0.0, 48.18]], "sites_fractional": [["Ga", 0.0006, 0.5015, 0.5809], ["Ga", 0.1672, 0.8315, 0.5841], ["Ga", 0.001, 0.007, 0.5832], ["Ga", 0.1684, 0.3363, 0.5832], ["Ga", 0.3337, 0.6632, 0.5783], ["Ga", 0.341, 0.1706, 0.5832], ["Ga", 0.498, 0.4954, 0.5782], ["Ga", 0.6728, 0.8365, 0.5823], ["Ga", 0.4986, 0.9962, 0.5831], ["Ga", 0.6689, 0.3334, 0.5783], ["Ga", 0.8237, 0.6636, 0.5829], ["Ga", 0.8339, 0.1725, 0.5832], ["N", 0.1656, 0.6665, 0.5684], ["N", 0.3324, 0.9987, 0.5695], ["N", 0.1726, 0.171, 0.5701], ["N", 0.3317, 0.497, 0.5669], ["N", 0.5045, 0.834, 0.5691], ["N", 0.5037, 0.3319, 0.5667], ["N", 0.6628, 0.6673, 0.5677], ["N", 0.8347, 0.007, 0.5693], ["N", 0.6641, 0.1626, 0.5691], ["N", 0.8347, 0.5045, 0.5681], ["N", 0.9969, 0.8328, 0.5721], ["N", 0.0009, 0.334, 0.5692], ["Ga", 0.1659, 0.6671, 0.528], ["Ga", 0.3332, 1.0, 0.5291], ["Ga", 0.1682, 0.1678, 0.5292], ["Ga", 0.3324, 0.4988, 0.5273], ["Ga", 0.5017, 0.8343, 0.5283], ["Ga", 0.4997, 0.3322, 0.5271], ["Ga", 0.6665, 0.6673, 0.5278], ["Ga", 0.8337, 0.0013, 0.5287], ["Ga", 0.6661, 0.165, 0.5283], ["Ga", 0.8339, 0.5015, 0.5278], ["Ga", 0.9999, 0.8334, 0.5297], ["Ga", 0.0004, 0.333, 0.5286], ["N", 0.0, 0.5, 0.5152], ["N", 0.1667, 0.8333, 0.5152], ["N", 0.0, 0.0, 0.5152], ["N", 0.1667, 0.3333, 0.5152], ["N", 0.3333, 0.6667, 0.5152], ["N", 0.3333, 0.1667, 0.5152], ["N", 0.5, 0.5, 0.5152], ["N", 0.6667, 0.8333, 0.5152], ["N", 0.5, 0.0, 0.5152], ["N", 0.6667, 0.3333, 0.5152], ["N", 0.8333, 0.6667, 0.5152], ["N", 0.8333, 0.1667, 0.5152], ["Ga", 0.0, 0.5, 0.4745], ["Ga", 0.1667, 0.8333, 0.4745], ["Ga", 0.0, 0.0, 0.4745], ["Ga", 0.1667, 0.3333, 0.4745], ["Ga", 0.3333, 0.6667, 0.4745], ["Ga", 0.3333, 0.1667, 0.4745], ["Ga", 0.5, 0.5, 0.4745], ["Ga", 0.6667, 0.8333, 0.4745], ["Ga", 0.5, 0.0, 0.4745], ["Ga", 0.6667, 0.3333, 0.4745], ["Ga", 0.8333, 0.6667, 0.4745], ["Ga", 0.8333, 0.1667, 0.4745], ["N", 0.1667, 0.6667, 0.4613], ["N", 0.3333, 1.0, 0.4613], ["N", 0.1667, 0.1667, 0.4613], ["N", 0.3333, 0.5, 0.4613], ["N", 0.5, 0.8333, 0.4613], ["N", 0.5, 0.3333, 0.4613], ["N", 0.6667, 0.6667, 0.4613], ["N", 0.8333, 1.0, 0.4613], ["N", 0.6667, 0.1667, 0.4613], ["N", 0.8333, 0.5, 0.4613], ["N", 0.0, 0.8333, 0.4613], ["N", 1.0, 0.3333, 0.4613], ["Ga", 0.1667, 0.6667, 0.4206], ["Ga", 0.3333, 1.0, 0.4206], ["Ga", 0.1667, 0.1667, 0.4206], ["Ga", 0.3333, 0.5, 0.4206], ["Ga", 0.5, 0.8333, 0.4206], ["Ga", 0.5, 0.3333, 0.4206], ["Ga", 0.6667, 0.6667, 0.4206], ["Ga", 0.8333, 1.0, 0.4206], ["Ga", 0.6667, 0.1667, 0.4206], ["Ga", 0.8333, 0.5, 0.4206], ["Ga", 0.0, 0.8333, 0.4206], ["Ga", 1.0, 0.3333, 0.4206], ["N", 0.0, 0.5, 0.4074], ["N", 0.1667, 0.8333, 0.4074], ["N", 0.0, 0.0, 0.4074], ["N", 0.1667, 0.3333, 0.4074], ["N", 0.3333, 0.6667, 0.4074], ["N", 0.3333, 0.1667, 0.4074], ["N", 0.5, 0.5, 0.4074], ["N", 0.6667, 0.8333, 0.4074], ["N", 0.5, 0.0, 0.4074], ["N", 0.6667, 0.3333, 0.4074], ["N", 0.8333, 0.6667, 0.4074], ["N", 0.8333, 0.1667, 0.4074], ["Ga", 0.0, 0.5, 0.3667], ["Ga", 0.1667, 0.8333, 0.3667], ["Ga", 0.0, 0.0, 0.3667], ["Ga", 0.1667, 0.3333, 0.3667], ["Ga", 0.3333, 0.6667, 0.3667], ["Ga", 0.3333, 0.1667, 0.3667], ["Ga", 0.5, 0.5, 0.3667], ["Ga", 0.6667, 0.8333, 0.3667], ["Ga", 0.5, 0.0, 0.3667], ["Ga", 0.6667, 0.3333, 0.3667], ["Ga", 0.8333, 0.6667, 0.3667], ["Ga", 0.8333, 0.1667, 0.3667], ["N", 0.1667, 0.6667, 0.3534], ["N", 0.3333, 1.0, 0.3534], ["N", 0.1667, 0.1667, 0.3534], ["N", 0.3333, 0.5, 0.3534], ["N", 0.5, 0.8333, 0.3534], ["N", 0.5, 0.3333, 0.3534], ["N", 0.6667, 0.6667, 0.3534], ["N", 0.8333, 1.0, 0.3534], ["N", 0.6667, 0.1667, 0.3534], ["N", 0.8333, 0.5, 0.3534], ["N", 0.0, 0.8333, 0.3534], ["N", 1.0, 0.3333, 0.3534], ["H", 0.3333, 1.0, 0.3323], ["H", 0.1667, 0.1667, 0.3323], ["H", 0.3333, 0.5, 0.3323], ["H", 0.5, 0.8333, 0.3323], ["H", 0.6667, 0.6667, 0.3323], ["H", 0.6667, 0.1667, 0.3323], ["H", 0.8333, 0.5, 0.3323], ["H", 0.0, 0.8333, 0.3323], ["H", 1.0, 0.3333, 0.3323], ["Ga", 0.9966, 0.5014, 0.0003], ["Ga", 0.1636, 0.829, 0.001], ["Ga", 0.9972, 0.9982, 0.0058], ["Ga", 0.1694, 0.3339, 0.9982], ["Ga", 0.3327, 0.6664, 0.0031], ["Ga", 0.3328, 0.1595, 0.9998], ["Ga", 0.5011, 0.501, 0.0003], ["Ga", 0.6601, 0.8309, 0.0004], ["Ga", 0.4941, 0.9921, 0.9988], ["Ga", 0.6603, 0.332, 0.0049], ["Ga", 0.8259, 0.6655, 0.9993], ["Ga", 0.8335, 0.1772, 0.9962], ["N", 0.1624, 0.6625, 0.0144], ["N", 0.3302, 0.9931, 0.0137], ["N", 0.1671, 0.1648, 0.0124], ["N", 0.3329, 0.4968, 0.0133], ["N", 0.4994, 0.8339, 0.0156], ["N", 0.4924, 0.327, 0.0144], ["N", 0.6677, 0.6708, 0.0142], ["N", 0.8313, 0.0054, 0.0107], ["N", 0.6612, 0.1632, 0.0121], ["N", 0.8278, 0.4989, 0.0135], ["N", 0.9968, 0.8321, 0.0142], ["N", 0.0037, 0.3363, 0.0122], ["Ga", 0.1662, 0.6661, 0.0545], ["Ga", 0.3336, 0.9988, 0.0539], ["Ga", 0.1685, 0.1681, 0.0541], ["Ga", 0.3335, 0.4993, 0.0539], ["Ga", 0.5001, 0.8339, 0.0548], ["Ga", 0.4984, 0.3326, 0.0547], ["Ga", 0.6672, 0.6674, 0.0541], ["Ga", 0.8312, 0.0008, 0.0536], ["Ga", 0.6657, 0.1646, 0.0536], ["Ga", 0.8335, 0.5008, 0.0544], ["Ga", 0.9998, 0.832, 0.0547], ["Ga", 0.001, 0.3339, 0.0531], ["N", 0.0, 0.5, 0.0672], ["N", 0.1667, 0.8333, 0.0672], ["N", 0.0, 0.0, 0.0672], ["N", 0.1667, 0.3333, 0.0672], ["N", 0.3333, 0.6667, 0.0672], ["N", 0.3333, 0.1667, 0.0672], ["N", 0.5, 0.5, 0.0672], ["N", 0.6667, 0.8333, 0.0672], ["N", 0.5, 0.0, 0.0672], ["N", 0.6667, 0.3333, 0.0672], ["N", 0.8333, 0.6667, 0.0672], ["N", 0.8333, 0.1667, 0.0672], ["Ga", 0.0, 0.5, 0.1078], ["Ga", 0.1667, 0.8333, 0.1078], ["Ga", 0.0, 0.0, 0.1078], ["Ga", 0.1667, 0.3333, 0.1078], ["Ga", 0.3333, 0.6667, 0.1078], ["Ga", 0.3333, 0.1667, 0.1078], ["Ga", 0.5, 0.5, 0.1078], ["Ga", 0.6667, 0.8333, 0.1078], ["Ga", 0.5, 0.0, 0.1078], ["Ga", 0.6667, 0.3333, 0.1078], ["Ga", 0.8333, 0.6667, 0.1078], ["Ga", 0.8333, 0.1667, 0.1078], ["N", 0.1667, 0.6667, 0.1211], ["N", 0.3333, 1.0, 0.1211], ["N", 0.1667, 0.1667, 0.1211], ["N", 0.3333, 0.5, 0.1211], ["N", 0.5, 0.8333, 0.1211], ["N", 0.5, 0.3333, 0.1211], ["N", 0.6667, 0.6667, 0.1211], ["N", 0.8333, 1.0, 0.1211], ["N", 0.6667, 0.1667, 0.1211], ["N", 0.8333, 0.5, 0.1211], ["N", 0.0, 0.8333, 0.1211], ["N", 1.0, 0.3333, 0.1211], ["Ga", 0.1667, 0.6667, 0.1617], ["Ga", 0.3333, 1.0, 0.1617], ["Ga", 0.1667, 0.1667, 0.1617], ["Ga", 0.3333, 0.5, 0.1617], ["Ga", 0.5, 0.8333, 0.1617], ["Ga", 0.5, 0.3333, 0.1617], ["Ga", 0.6667, 0.6667, 0.1617], ["Ga", 0.8333, 1.0, 0.1617], ["Ga", 0.6667, 0.1667, 0.1617], ["Ga", 0.8333, 0.5, 0.1617], ["Ga", 0.0, 0.8333, 0.1617], ["Ga", 1.0, 0.3333, 0.1617], ["N", 0.0, 0.5, 0.175], ["N", 0.1667, 0.8333, 0.175], ["N", 0.0, 0.0, 0.175], ["N", 0.1667, 0.3333, 0.175], ["N", 0.3333, 0.6667, 0.175], ["N", 0.3333, 0.1667, 0.175], ["N", 0.5, 0.5, 0.175], ["N", 0.6667, 0.8333, 0.175], ["N", 0.5, 0.0, 0.175], ["N", 0.6667, 0.3333, 0.175], ["N", 0.8333, 0.6667, 0.175], ["N", 0.8333, 0.1667, 0.175], ["Ga", 0.0, 0.5, 0.2156], ["Ga", 0.1667, 0.8333, 0.2156], ["Ga", 0.0, 0.0, 0.2156], ["Ga", 0.1667, 0.3333, 0.2156], ["Ga", 0.3333, 0.6667, 0.2156], ["Ga", 0.3333, 0.1667, 0.2156], ["Ga", 0.5, 0.5, 0.2156], ["Ga", 0.6667, 0.8333, 0.2156], ["Ga", 0.5, 0.0, 0.2156], ["Ga", 0.6667, 0.3333, 0.2156], ["Ga", 0.8333, 0.6667, 0.2156], ["Ga", 0.8333, 0.1667, 0.2156], ["N", 0.1667, 0.6667, 0.2289], ["N", 0.3333, 1.0, 0.2289], ["N", 0.1667, 0.1667, 0.2289], ["N", 0.3333, 0.5, 0.2289], ["N", 0.5, 0.8333, 0.2289], ["N", 0.5, 0.3333, 0.2289], ["N", 0.6667, 0.6667, 0.2289], ["N", 0.8333, 1.0, 0.2289], ["N", 0.6667, 0.1667, 0.2289], ["N", 0.8333, 0.5, 0.2289], ["N", 0.0, 0.8333, 0.2289], ["N", 1.0, 0.3333, 0.2289], ["H", 0.3333, 1.0, 0.2501], ["H", 0.1667, 0.1667, 0.2501], ["H", 0.3333, 0.5, 0.2501], ["H", 0.5, 0.8333, 0.2501], ["H", 0.6667, 0.6667, 0.2501], ["H", 0.6667, 0.1667, 0.2501], ["H", 0.8333, 0.5, 0.2501], ["H", 0.0, 0.8333, 0.2501], ["H", 1.0, 0.3333, 0.2501], ["O", 0.2138, 0.8206, 0.6208], ["O", 0.8441, 0.9464, 0.837], ["P", 0.4696, 0.6145, 0.852], ["Al", 0.334, 0.1936, 0.8347], ["O", 0.0529, 0.5023, 0.7088], ["O", 0.753, 0.7224, 0.6658], ["O", 0.7522, 0.6551, 0.7501], ["O", 0.5593, 0.0155, 0.7602], ["P", 0.1984, 0.3738, 0.9323], ["O", 0.0235, 0.3255, 0.745], ["O", 0.3695, 0.121, 0.9646], ["O", 0.3898, 0.1211, 0.7264], ["Al", 0.6649, 0.9333, 0.7598], ["O", 0.4228, 0.0775, 0.9156], ["P", 0.2856, 0.1741, 0.7265], ["O", 0.3138, 0.1683, 0.8721], ["O", 0.0206, 0.9313, 0.6611], ["O", 0.3543, 0.6855, 0.9658], ["O", 0.7911, 0.5576, 0.7061], ["O", 0.0009, 0.6794, 0.9195], ["O", 0.7869, 0.5309, 0.8819], ["O", 0.5839, 0.5888, 0.9079], ["O", 0.4713, 0.9593, 0.6214], ["O", 0.5041, 0.49, 0.7727], ["O", 0.578, 0.5568, 0.8522], ["P", 0.8827, 0.9952, 0.8041], ["O", 0.4341, 0.1846, 0.6182], ["Al", 0.3696, 0.5163, 0.6325], ["O", 0.6849, 0.4215, 0.9282], ["O", 0.5116, 0.2177, 0.7783], ["O", 0.8409, 0.2403, 0.9619], ["Al", 0.5785, 0.6196, 0.7467], ["O", 0.0312, 0.0278, 0.873], ["O", 0.6211, 0.8127, 0.963], ["O", 0.3386, 0.6469, 0.6164], ["O", 0.4935, 0.9959, 0.865], ["O", 0.7381, 0.8488, 0.6193], ["O", 0.4154, 0.3489, 0.8153], ["Al", 0.5579, 0.5327, 0.8105], ["Al", 0.3383, 0.0114, 0.6318], ["O", 0.3655, 0.9166, 0.819], ["Al", 0.1145, 0.7142, 0.7645], ["O", 0.3205, 0.7641, 0.6688], ["O", 0.536, 0.7459, 0.8701], ["Al", 0.701, 0.6264, 0.8801], ["O", 0.155, 0.5827, 0.757], ["O", 0.9993, 0.285, 0.6732], ["O", 0.4495, 0.4294, 0.6143], ["P", 0.7392, 0.4011, 0.9], ["O", 0.404, 0.2886, 0.9265], ["Al", 0.6278, 0.1621, 0.7835], ["O", 0.6258, 0.2797, 0.8842], ["O", 0.3032, 0.464, 0.667], ["P", 0.3062, 0.8727, 0.6866], ["O", 0.1841, 0.0219, 0.6204], ["Al", 0.5457, 0.4581, 0.933], ["O", 0.9083, 0.8129, 0.7139], ["O", 0.1942, 0.3058, 0.9613], ["P", 0.856, 0.2279, 0.744], ["Al", 0.463, 0.1323, 0.88], ["O", 0.7991, 0.2642, 0.7696], ["O", 0.4567, 0.6209, 0.8207], ["P", 0.8309, 0.3612, 0.6307], ["O", 0.2252, 0.0644, 0.8122], ["Al", 0.1708, 0.1328, 0.8943], ["O", 0.5402, 0.6516, 0.6411], ["Al", 0.6602, 0.561, 0.6858], ["O", 0.1878, 0.3788, 0.6204], ["Al", 0.3624, 0.459, 0.7006], ["O", 0.735, 0.944, 0.7927], ["O", 0.5701, 0.768, 0.7485], ["P", 0.1256, 0.48, 0.7335], ["Al", 0.5361, 0.3538, 0.6331], ["O", 0.1799, 0.1832, 0.656], ["Al", 0.9268, 0.3796, 0.9396], ["O", 0.9295, 0.8946, 0.7925], ["O", 0.7463, 0.6282, 0.6191], ["O", 0.4946, 0.9476, 0.9615], ["O", 0.8572, 0.3723, 0.9071], ["O", 0.9781, 0.667, 0.7421], ["Al", 0.9179, 0.3603, 0.6894], ["O", 0.5662, 0.498, 0.9674], ["O", 0.0664, 0.7463, 0.7976], ["P", 0.4921, 0.0328, 0.8344], ["O", 0.5674, 0.418, 0.6653], ["O", 0.8122, 0.8059, 0.8798], ["Al", 0.4076, 0.99, 0.7433], ["O", 0.8751, 0.6975, 0.9627], ["O", 0.5385, 0.5643, 0.7103], ["O", 0.2775, 0.2241, 0.7556], ["O", 0.1476, 0.2644, 0.9094], ["O", 0.4719, 0.7827, 0.9214], ["O", 0.8087, 0.2674, 0.7173], ["P", 0.9976, 0.685, 0.9496], ["Al", 0.9067, 0.7413, 0.8089], ["P", 0.3477, 0.1337, 0.9333], ["O", 0.4774, 0.1653, 0.8392], ["O", 0.819, 0.0765, 0.7429], ["O", 0.6237, 0.0881, 0.8167], ["O", 0.3459, 0.4949, 0.9273], ["Al", 0.1412, 0.3189, 0.6551], ["O", 0.9623, 0.4887, 0.6191], ["Al", 0.2261, 0.9192, 0.8011], ["O", 0.983, 0.1454, 0.8024], ["P", 0.4855, 0.8087, 0.9522], ["O", 0.9688, 0.532, 0.9624], ["O", 0.26, 0.8878, 0.7648], ["P", 0.6965, 0.7154, 0.6366], ["P", 0.9189, 0.8988, 0.8584], ["O", 0.3329, 0.292, 0.7057], ["O", 0.1424, 0.0579, 0.717], ["O", 0.9898, 0.0621, 0.6199], ["O", 0.135, 0.7945, 0.9639], ["Al", 0.3438, 0.7855, 0.6331], ["O", 0.3445, 0.5185, 0.8706], ["O", 0.3532, 0.0047, 0.6682], ["P", 0.858, 0.673, 0.7284], ["O", 0.1922, 0.057, 0.9254], ["O", 0.1543, 0.8225, 0.6946], ["Al", 0.0599, 0.9129, 0.6957], ["O", 0.3936, 0.8952, 0.7124], ["P", 0.0902, 0.0489, 0.6401], ["Al", 0.4181, 0.3045, 0.7794], ["O", 0.8204, 0.3761, 0.6617], ["O", 0.9722, 0.8146, 0.8428], ["O", 0.8221, 0.2255, 0.6205], ["O", 0.7386, 0.6072, 0.8085], ["O", 0.1009, 0.4327, 0.9341], ["O", 0.6966, 0.3612, 0.6183], ["Al", 0.4476, 0.6336, 0.9017], ["O", 0.2605, 0.486, 0.7253]]}, "structure_after_r2scan": {"lattice_angstrom": [[9.567, 5.524, 0.0], [-9.567, 5.524, 0.0], [0.0, 0.0, 48.18]], "sites_fractional": [["Ga", 0.0002, 0.5006, 0.5812], ["Ga", 0.1678, 0.8303, 0.5844], ["Ga", 0.0017, 0.0061, 0.5838], ["Ga", 0.1691, 0.337, 0.5839], ["Ga", 0.3348, 0.6629, 0.5789], ["Ga", 0.3409, 0.1698, 0.5831], ["Ga", 0.4982, 0.4947, 0.5788], ["Ga", 0.6733, 0.8349, 0.5829], ["Ga", 0.5, 0.9963, 0.5832], ["Ga", 0.6691, 0.3325, 0.5789], ["Ga", 0.8236, 0.6623, 0.583], ["Ga", 0.8345, 0.1717, 0.5835], ["N", 0.1661, 0.6651, 0.5687], ["N", 0.3329, 0.9983, 0.5695], ["N", 0.1725, 0.1707, 0.5705], ["N", 0.3323, 0.4966, 0.5671], ["N", 0.5056, 0.8338, 0.5692], ["N", 0.5043, 0.3315, 0.5669], ["N", 0.663, 0.6666, 0.5678], ["N", 0.8352, 0.0058, 0.5697], ["N", 0.6652, 0.1628, 0.5691], ["N", 0.8344, 0.5034, 0.5681], ["N", 0.9973, 0.8322, 0.5722], ["N", 0.0015, 0.3337, 0.5693], ["Ga", 0.166, 0.6668, 0.5283], ["Ga", 0.3333, 0.9999, 0.5292], ["Ga", 0.1681, 0.168, 0.5294], ["Ga", 0.3324, 0.4988, 0.5275], ["Ga", 0.5019, 0.8343, 0.5286], ["Ga", 0.4999, 0.3323, 0.5273], ["Ga", 0.6664, 0.6672, 0.5279], ["Ga", 0.8336, 0.0012, 0.529], ["Ga", 0.6662, 0.1651, 0.5285], ["Ga", 0.8338, 0.5014, 0.528], ["Ga", 0.9999, 0.8333, 0.5299], ["Ga", 0.0006, 0.333, 0.5288], ["N", 0.0, 0.5, 0.5152], ["N", 0.1667, 0.8333, 0.5152], ["N", 0.0, 0.0, 0.5152], ["N", 0.1667, 0.3333, 0.5152], ["N", 0.3333, 0.6667, 0.5152], ["N", 0.3333, 0.1667, 0.5152], ["N", 0.5, 0.5, 0.5152], ["N", 0.6667, 0.8333, 0.5152], ["N", 0.5, 0.0, 0.5152], ["N", 0.6667, 0.3333, 0.5152], ["N", 0.8333, 0.6667, 0.5152], ["N", 0.8333, 0.1667, 0.5152], ["Ga", 0.0, 0.5, 0.4745], ["Ga", 0.1667, 0.8333, 0.4745], ["Ga", 0.0, 0.0, 0.4745], ["Ga", 0.1667, 0.3333, 0.4745], ["Ga", 0.3333, 0.6667, 0.4745], ["Ga", 0.3333, 0.1667, 0.4745], ["Ga", 0.5, 0.5, 0.4745], ["Ga", 0.6667, 0.8333, 0.4745], ["Ga", 0.5, 0.0, 0.4745], ["Ga", 0.6667, 0.3333, 0.4745], ["Ga", 0.8333, 0.6667, 0.4745], ["Ga", 0.8333, 0.1667, 0.4745], ["N", 0.1667, 0.6667, 0.4613], ["N", 0.3333, 1.0, 0.4613], ["N", 0.1667, 0.1667, 0.4613], ["N", 0.3333, 0.5, 0.4613], ["N", 0.5, 0.8333, 0.4613], ["N", 0.5, 0.3333, 0.4613], ["N", 0.6667, 0.6667, 0.4613], ["N", 0.8333, 1.0, 0.4613], ["N", 0.6667, 0.1667, 0.4613], ["N", 0.8333, 0.5, 0.4613], ["N", 0.0, 0.8333, 0.4613], ["N", 1.0, 0.3333, 0.4613], ["Ga", 0.1667, 0.6667, 0.4206], ["Ga", 0.3333, 1.0, 0.4206], ["Ga", 0.1667, 0.1667, 0.4206], ["Ga", 0.3333, 0.5, 0.4206], ["Ga", 0.5, 0.8333, 0.4206], ["Ga", 0.5, 0.3333, 0.4206], ["Ga", 0.6667, 0.6667, 0.4206], ["Ga", 0.8333, 1.0, 0.4206], ["Ga", 0.6667, 0.1667, 0.4206], ["Ga", 0.8333, 0.5, 0.4206], ["Ga", 0.0, 0.8333, 0.4206], ["Ga", 1.0, 0.3333, 0.4206], ["N", 0.0, 0.5, 0.4074], ["N", 0.1667, 0.8333, 0.4074], ["N", 0.0, 0.0, 0.4074], ["N", 0.1667, 0.3333, 0.4074], ["N", 0.3333, 0.6667, 0.4074], ["N", 0.3333, 0.1667, 0.4074], ["N", 0.5, 0.5, 0.4074], ["N", 0.6667, 0.8333, 0.4074], ["N", 0.5, 0.0, 0.4074], ["N", 0.6667, 0.3333, 0.4074], ["N", 0.8333, 0.6667, 0.4074], ["N", 0.8333, 0.1667, 0.4074], ["Ga", 0.0, 0.5, 0.3667], ["Ga", 0.1667, 0.8333, 0.3667], ["Ga", 0.0, 0.0, 0.3667], ["Ga", 0.1667, 0.3333, 0.3667], ["Ga", 0.3333, 0.6667, 0.3667], ["Ga", 0.3333, 0.1667, 0.3667], ["Ga", 0.5, 0.5, 0.3667], ["Ga", 0.6667, 0.8333, 0.3667], ["Ga", 0.5, 0.0, 0.3667], ["Ga", 0.6667, 0.3333, 0.3667], ["Ga", 0.8333, 0.6667, 0.3667], ["Ga", 0.8333, 0.1667, 0.3667], ["N", 0.1667, 0.6667, 0.3534], ["N", 0.3333, 1.0, 0.3534], ["N", 0.1667, 0.1667, 0.3534], ["N", 0.3333, 0.5, 0.3534], ["N", 0.5, 0.8333, 0.3534], ["N", 0.5, 0.3333, 0.3534], ["N", 0.6667, 0.6667, 0.3534], ["N", 0.8333, 1.0, 0.3534], ["N", 0.6667, 0.1667, 0.3534], ["N", 0.8333, 0.5, 0.3534], ["N", 0.0, 0.8333, 0.3534], ["N", 1.0, 0.3333, 0.3534], ["H", 0.3333, 1.0, 0.3323], ["H", 0.1667, 0.1667, 0.3323], ["H", 0.3333, 0.5, 0.3323], ["H", 0.5, 0.8333, 0.3323], ["H", 0.6667, 0.6667, 0.3323], ["H", 0.6667, 0.1667, 0.3323], ["H", 0.8333, 0.5, 0.3323], ["H", 0.0, 0.8333, 0.3323], ["H", 1.0, 0.3333, 0.3323], ["Ga", 0.9957, 0.5029, 0.9995], ["Ga", 0.1643, 0.8313, 0.0012], ["Ga", 0.9956, 0.9997, 0.0056], ["Ga", 0.1707, 0.3345, 0.9983], ["Ga", 0.3326, 0.6697, 0.0026], ["Ga", 0.3324, 0.1597, 0.0001], ["Ga", 0.5065, 0.498, 0.0006], ["Ga", 0.6591, 0.8316, 0.001], ["Ga", 0.4982, 0.9987, 0.9987], ["Ga", 0.6551, 0.3454, 0.9989], ["Ga", 0.8291, 0.6676, 0.9992], ["Ga", 0.8306, 0.1843, 0.996], ["N", 0.1619, 0.6638, 0.0142], ["N", 0.331, 0.9939, 0.0137], ["N", 0.1662, 0.165, 0.0127], ["N", 0.3377, 0.501, 0.0121], ["N", 0.4992, 0.8368, 0.0156], ["N", 0.4876, 0.3251, 0.0157], ["N", 0.6683, 0.671, 0.014], ["N", 0.8296, 0.0081, 0.0104], ["N", 0.6601, 0.1734, 0.0112], ["N", 0.8284, 0.5006, 0.013], ["N", 0.9973, 0.8347, 0.0144], ["N", 0.0058, 0.3391, 0.012], ["Ga", 0.1657, 0.6659, 0.0542], ["Ga", 0.3339, 0.9991, 0.0538], ["Ga", 0.1688, 0.1681, 0.054], ["Ga", 0.3344, 0.4999, 0.0533], ["Ga", 0.4998, 0.8345, 0.0547], ["Ga", 0.4991, 0.332, 0.0548], ["Ga", 0.6673, 0.6672, 0.054], ["Ga", 0.8309, 0.0016, 0.0534], ["Ga", 0.6649, 0.1676, 0.0524], ["Ga", 0.8323, 0.4995, 0.0535], ["Ga", 0.9997, 0.8321, 0.0546], ["Ga", 0.0011, 0.3344, 0.0529], ["N", 0.0, 0.5, 0.0672], ["N", 0.1667, 0.8333, 0.0672], ["N", 0.0, 0.0, 0.0672], ["N", 0.1667, 0.3333, 0.0672], ["N", 0.3333, 0.6667, 0.0672], ["N", 0.3333, 0.1667, 0.0672], ["N", 0.5, 0.5, 0.0672], ["N", 0.6667, 0.8333, 0.0672], ["N", 0.5, 0.0, 0.0672], ["N", 0.6667, 0.3333, 0.0672], ["N", 0.8333, 0.6667, 0.0672], ["N", 0.8333, 0.1667, 0.0672], ["Ga", 0.0, 0.5, 0.1078], ["Ga", 0.1667, 0.8333, 0.1078], ["Ga", 0.0, 0.0, 0.1078], ["Ga", 0.1667, 0.3333, 0.1078], ["Ga", 0.3333, 0.6667, 0.1078], ["Ga", 0.3333, 0.1667, 0.1078], ["Ga", 0.5, 0.5, 0.1078], ["Ga", 0.6667, 0.8333, 0.1078], ["Ga", 0.5, 0.0, 0.1078], ["Ga", 0.6667, 0.3333, 0.1078], ["Ga", 0.8333, 0.6667, 0.1078], ["Ga", 0.8333, 0.1667, 0.1078], ["N", 0.1667, 0.6667, 0.1211], ["N", 0.3333, 1.0, 0.1211], ["N", 0.1667, 0.1667, 0.1211], ["N", 0.3333, 0.5, 0.1211], ["N", 0.5, 0.8333, 0.1211], ["N", 0.5, 0.3333, 0.1211], ["N", 0.6667, 0.6667, 0.1211], ["N", 0.8333, 1.0, 0.1211], ["N", 0.6667, 0.1667, 0.1211], ["N", 0.8333, 0.5, 0.1211], ["N", 0.0, 0.8333, 0.1211], ["N", 1.0, 0.3333, 0.1211], ["Ga", 0.1667, 0.6667, 0.1617], ["Ga", 0.3333, 1.0, 0.1617], ["Ga", 0.1667, 0.1667, 0.1617], ["Ga", 0.3333, 0.5, 0.1617], ["Ga", 0.5, 0.8333, 0.1617], ["Ga", 0.5, 0.3333, 0.1617], ["Ga", 0.6667, 0.6667, 0.1617], ["Ga", 0.8333, 1.0, 0.1617], ["Ga", 0.6667, 0.1667, 0.1617], ["Ga", 0.8333, 0.5, 0.1617], ["Ga", 0.0, 0.8333, 0.1617], ["Ga", 1.0, 0.3333, 0.1617], ["N", 0.0, 0.5, 0.175], ["N", 0.1667, 0.8333, 0.175], ["N", 0.0, 0.0, 0.175], ["N", 0.1667, 0.3333, 0.175], ["N", 0.3333, 0.6667, 0.175], ["N", 0.3333, 0.1667, 0.175], ["N", 0.5, 0.5, 0.175], ["N", 0.6667, 0.8333, 0.175], ["N", 0.5, 0.0, 0.175], ["N", 0.6667, 0.3333, 0.175], ["N", 0.8333, 0.6667, 0.175], ["N", 0.8333, 0.1667, 0.175], ["Ga", 0.0, 0.5, 0.2156], ["Ga", 0.1667, 0.8333, 0.2156], ["Ga", 0.0, 0.0, 0.2156], ["Ga", 0.1667, 0.3333, 0.2156], ["Ga", 0.3333, 0.6667, 0.2156], ["Ga", 0.3333, 0.1667, 0.2156], ["Ga", 0.5, 0.5, 0.2156], ["Ga", 0.6667, 0.8333, 0.2156], ["Ga", 0.5, 0.0, 0.2156], ["Ga", 0.6667, 0.3333, 0.2156], ["Ga", 0.8333, 0.6667, 0.2156], ["Ga", 0.8333, 0.1667, 0.2156], ["N", 0.1667, 0.6667, 0.2289], ["N", 0.3333, 1.0, 0.2289], ["N", 0.1667, 0.1667, 0.2289], ["N", 0.3333, 0.5, 0.2289], ["N", 0.5, 0.8333, 0.2289], ["N", 0.5, 0.3333, 0.2289], ["N", 0.6667, 0.6667, 0.2289], ["N", 0.8333, 1.0, 0.2289], ["N", 0.6667, 0.1667, 0.2289], ["N", 0.8333, 0.5, 0.2289], ["N", 0.0, 0.8333, 0.2289], ["N", 1.0, 0.3333, 0.2289], ["H", 0.3333, 1.0, 0.2501], ["H", 0.1667, 0.1667, 0.2501], ["H", 0.3333, 0.5, 0.2501], ["H", 0.5, 0.8333, 0.2501], ["H", 0.6667, 0.6667, 0.2501], ["H", 0.6667, 0.1667, 0.2501], ["H", 0.8333, 0.5, 0.2501], ["H", 0.0, 0.8333, 0.2501], ["H", 1.0, 0.3333, 0.2501], ["O", 0.2205, 0.8191, 0.6204], ["O", 0.8491, 0.9492, 0.8384], ["P", 0.4833, 0.6156, 0.855], ["Al", 0.3426, 0.1981, 0.8351], ["O", 0.058, 0.501, 0.7088], ["O", 0.7612, 0.7164, 0.6658], ["O", 0.7563, 0.6481, 0.7508], ["O", 0.5651, 0.0186, 0.7605], ["P", 0.2096, 0.3809, 0.934], ["O", 0.0289, 0.3274, 0.7457], ["O", 0.3803, 0.1274, 0.9651], ["O", 0.3945, 0.1233, 0.727], ["Al", 0.6707, 0.9357, 0.7605], ["O", 0.4344, 0.0865, 0.9158], ["P", 0.2893, 0.1748, 0.7275], ["O", 0.3274, 0.1803, 0.8728], ["O", 0.0215, 0.9388, 0.663], ["O", 0.3453, 0.7034, 0.9655], ["O", 0.7974, 0.5542, 0.7066], ["O", 0.0074, 0.6981, 0.9192], ["O", 0.7985, 0.5357, 0.8813], ["O", 0.6036, 0.5927, 0.912], ["O", 0.4758, 0.9632, 0.6215], ["O", 0.5105, 0.4971, 0.7739], ["O", 0.5852, 0.5516, 0.8551], ["P", 0.8837, 0.9967, 0.8049], ["O", 0.4298, 0.1835, 0.6183], ["Al", 0.3738, 0.5178, 0.6336], ["O", 0.7165, 0.4242, 0.9281], ["O", 0.5185, 0.2237, 0.7789], ["O", 0.8388, 0.2635, 0.963], ["Al", 0.5864, 0.6228, 0.7473], ["O", 0.041, 0.038, 0.8737], ["O", 0.606, 0.7882, 0.9645], ["O", 0.352, 0.6524, 0.6167], ["O", 0.5012, 0.9984, 0.8651], ["O", 0.7369, 0.8427, 0.6198], ["O", 0.4235, 0.3534, 0.816], ["Al", 0.5654, 0.5371, 0.8116], ["Al", 0.3385, 0.0105, 0.6321], ["O", 0.3707, 0.9202, 0.8194], ["Al", 0.1198, 0.7166, 0.7654], ["O", 0.3241, 0.7663, 0.669], ["O", 0.5585, 0.7463, 0.8732], ["Al", 0.7133, 0.6331, 0.8819], ["O", 0.1597, 0.5853, 0.7573], ["O", 0.0003, 0.2804, 0.6731], ["O", 0.4519, 0.4307, 0.6149], ["P", 0.7616, 0.4061, 0.8984], ["O", 0.4286, 0.3034, 0.9282], ["Al", 0.6331, 0.1662, 0.7838], ["O", 0.6445, 0.2806, 0.8843], ["O", 0.3058, 0.4633, 0.6678], ["P", 0.3086, 0.8742, 0.6869], ["O", 0.1791, 0.0122, 0.6212], ["Al", 0.5823, 0.4607, 0.9355], ["O", 0.908, 0.8092, 0.7145], ["O", 0.2054, 0.3057, 0.9621], ["P", 0.8615, 0.2295, 0.7448], ["Al", 0.4759, 0.1391, 0.8799], ["O", 0.8042, 0.2678, 0.77], ["O", 0.4685, 0.6255, 0.8239], ["P", 0.831, 0.3584, 0.6312], ["O", 0.2314, 0.0679, 0.8134], ["Al", 0.1829, 0.1456, 0.8942], ["O", 0.544, 0.6482, 0.6435], ["Al", 0.6651, 0.5563, 0.6866], ["O", 0.1908, 0.3838, 0.6209], ["Al", 0.3666, 0.4583, 0.7015], ["O", 0.7342, 0.9402, 0.7938], ["O", 0.5821, 0.7732, 0.7475], ["P", 0.1305, 0.4814, 0.734], ["Al", 0.5351, 0.3509, 0.6337], ["O", 0.188, 0.1872, 0.6546], ["Al", 0.9347, 0.3943, 0.9392], ["O", 0.9338, 0.8987, 0.7934], ["O", 0.7451, 0.6232, 0.6188], ["O", 0.5194, 0.9595, 0.9618], ["O", 0.886, 0.3851, 0.9044], ["O", 0.9863, 0.6695, 0.7421], ["Al", 0.9219, 0.3574, 0.6899], ["O", 0.6025, 0.4667, 0.972], ["O", 0.0715, 0.751, 0.7982], ["P", 0.498, 0.0351, 0.8346], ["O", 0.5704, 0.4146, 0.6658], ["O", 0.8279, 0.8122, 0.8815], ["Al", 0.4122, 0.9915, 0.7438], ["O", 0.8774, 0.7066, 0.9625], ["O", 0.5438, 0.561, 0.7109], ["O", 0.2858, 0.2305, 0.7563], ["O", 0.1644, 0.2798, 0.9097], ["O", 0.48, 0.788, 0.9218], ["O", 0.8134, 0.2659, 0.7178], ["P", 0.0033, 0.6994, 0.9493], ["Al", 0.9138, 0.7474, 0.81], ["P", 0.3628, 0.1456, 0.9337], ["O", 0.4853, 0.1689, 0.84], ["O", 0.826, 0.0786, 0.7443], ["O", 0.6287, 0.0905, 0.8168], ["O", 0.3562, 0.5059, 0.9309], ["Al", 0.1448, 0.3198, 0.6556], ["O", 0.9602, 0.4872, 0.6192], ["Al", 0.2308, 0.9229, 0.8016], ["O", 0.9794, 0.1473, 0.8029], ["P", 0.4872, 0.8119, 0.9527], ["O", 0.9802, 0.5486, 0.9615], ["O", 0.2652, 0.8908, 0.7654], ["P", 0.6985, 0.7102, 0.6374], ["P", 0.9295, 0.9066, 0.8594], ["O", 0.3309, 0.2888, 0.7058], ["O", 0.1449, 0.0557, 0.7191], ["O", 0.99, 0.0597, 0.6204], ["O", 0.1384, 0.8122, 0.9638], ["Al", 0.3523, 0.789, 0.6336], ["O", 0.3577, 0.5248, 0.874], ["O", 0.3561, 0.0058, 0.6683], ["P", 0.8625, 0.6699, 0.729], ["O", 0.208, 0.0751, 0.9256], ["O", 0.156, 0.8238, 0.6944], ["Al", 0.0614, 0.9135, 0.6972], ["O", 0.3953, 0.8967, 0.7127], ["P", 0.0914, 0.0487, 0.6408], ["Al", 0.4266, 0.3119, 0.78], ["O", 0.8228, 0.3725, 0.6621], ["O", 0.9851, 0.825, 0.8436], ["O", 0.8237, 0.2239, 0.6205], ["O", 0.7455, 0.6145, 0.8106], ["O", 0.1066, 0.4323, 0.9378], ["O", 0.6945, 0.3552, 0.6188], ["Al", 0.4628, 0.6355, 0.9046], ["O", 0.2659, 0.4873, 0.7261]]}, "definitions": "The barrier for holes is the channel's valence edge less the insulator's, and that for electrons is the insulator's conduction edge less the channel's. By our own rule, the glass's valence edge passes over one filled level for every 20 anions, which in oxides usually puts it 0.2 to 0.7 eV under the highest, and with nitrogen can put it further. Its conduction edge passes over up to as many empty levels that are spread over fewer than ten atoms.", "run_times": ["r²SCAN and HSE06 on the channel's crystal (4 atoms): 11 s on 16 vCPUs (Intel Xeon).", "melt, quench and vibrations of the glass with PET-MAD, 6 runs (116 atoms): 2,844 to 3,034 s each on 4 vCPUs (AMD EPYC).", "r²SCAN relaxation of the glass in the DFT code, with no result: 338 s on 16 vCPUs (AMD EPYC).", "r²SCAN relaxation of the glass in the DFT code, 5 runs (116 atoms): 113 to 223 s each on 16 vCPUs (AMD EPYC).", "levels of the glass in the DFT code, once with HSE06 and twice with dielectric-dependent PBE0, 5 runs (116 atoms): 289 to 526 s each on 16 vCPUs (AMD EPYC, Intel Xeon).", "melt and quench of the insulator on the channel with PET-MAD, 10 runs (299 atoms): 737 to 2,264 s each on 16 vCPUs (AMD EPYC, Intel Xeon).", "r²SCAN relaxation of the stack in the DFT code, 10 runs (389 atoms): 384 to 886 s each on 16 vCPUs (AMD EPYC, Intel Xeon)."]}